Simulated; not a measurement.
{"formula": "LaAgMo2O8", "space_group": "I-4", "property": "Seebeck coefficient against doping and temperature", "of": {"carriers": "electrons"}, "method": {"name": "Boltzmann equation at a constant relaxation time, on HSE06's bands with spin–orbit coupling, as our own script fitted them to its levels and r²SCAN's", "program": "The DFT code and BoltzTraP2 26.3.1", "known_error": "In our only tests with gaps over 1 eV in r²SCAN, on three oxides and TiCoSb, whose gaps reach 2.2 eV, it fell short of all 14 measured coefficients, typically by a third."}, "notes": ["BoltzTraP2 interpolated the bands from 91 k-points that symmetry leaves distinct, and misses further points near the edges by about 2 meV.", "Each mass is that of one parabolic band with as many electrons and the same conductivity or Seebeck coefficient.", "While one sign of carrier conducts, the coefficient depends on how the relaxation time changes with energy, and not on its length. The second set of values has scattering in proportion to the density of states, which in doped crystals missed measurements by more, nearly always falling short, and sometimes had the wrong sign.", "The highest power factor is sought among the dopings of 10¹⁷ to 10²¹ per cm³ that give the coefficient the carriers' own sign, and leave the Fermi level within 0.5 eV of the gap.", "Doping only moves the Fermi level in the static crystal's bands, which is crude at 10²¹ per cm³. Phonon drag and polarons are left out, and whether the crystal can be so doped or so heated isn't calculated.", "The remaining notes are on the crystal's structure and ground state.", "r²SCAN puts Cu's and Ag's filled d levels too high, so such a compound's gap is typically 0.8 to 1.5 eV too narrow, and can close."], "caution": "Some of these results are doubtful; see the notes after them.", "structure": {"cell": {"a": 5.372, "c": 11.588}, "sites": [["Ag", "2a", 0, 0, 0], ["La", "2c", 0, 0.5, 0.25], ["Mo", "2b", 0, 0, 0.5], ["Mo", "2d", 0, 0.5, 0.75], ["O", "8g", 0.1407, 0.2336, 0.4133], ["O", "8g", 0.1482, 0.7372, 0.832]], "relaxed_in": "r²SCAN", "starting_structure": "a calculated one from the Alexandria database"}, "values": {"net_doping_per_cm3": [1e+18, 1e+19, 1e+20, 1e+21], "seebeck_coefficient_microvolt_per_K": {"300 K": [-626, -428, -233, -61], "600 K": [-695, -496, -299, -112], "900 K": [-736, -537, -339, -148]}, "seebeck_coefficient_with_scattering_by_density_of_states_microvolt_per_K": {"300 K": [-593, -396, -207, -48], "600 K": [-668, -470, -274, -84], "900 K": [-704, -505, -307, -110]}, "seebeck_coefficient_by_axis_microvolt_per_K": {"a": {"300 K": [-630, -431, -236, -62], "600 K": [-695, -497, -299, -109], "900 K": [-732, -534, -336, -142]}, "c": {"300 K": [-559, -360, -163, -40], "600 K": [-680, -483, -294, -220], "900 K": [-824, -627, -436, -284]}}, "conductivity_over_relaxation_time_1e18_per_ohm_m_s": {"300 K": [0.015, 0.15, 1.5, 13], "600 K": [0.014, 0.14, 1.4, 12], "900 K": [0.012, 0.12, 1.2, 11]}, "conductivity_over_relaxation_time_by_axis_1e18_per_ohm_m_s": {"a": {"300 K": [0.022, 0.22, 2.2, 19], "600 K": [0.02, 0.2, 2.0, 18], "900 K": [0.017, 0.17, 1.7, 15]}, "c": {"300 K": [0.0021, 0.021, 0.18, 0.55], "600 K": [0.0012, 0.012, 0.11, 0.9], "900 K": [0.0013, 0.013, 0.13, 1.4]}}, "fermi_level_above_the_conduction_band_bottom_eV": {"300 K": [-0.13, -0.07, 0.0, 0.12], "600 K": [-0.31, -0.19, -0.06, 0.11], "900 K": [-0.5, -0.32, -0.14, 0.08]}, "conductivity_mass_in_electron_masses": {"300 K": [1.8, 1.8, 1.9, 2.2], "600 K": [2.1, 2.1, 2.1, 2.3], "900 K": [2.3, 2.4, 2.4, 2.7]}, "seebeck_mass_in_electron_masses": {"300 K": [2.8, 2.8, 2.7, 2.1], "600 K": [2.4, 2.4, 2.3, 2.1], "900 K": [2.2, 2.2, 2.2, 2.0]}, "highest_power_factor_over_relaxation_time_1e10_W_per_m_K2_s": {"300 K": 9.2, "600 K": 17, "900 K": 24}, "doping_at_that_power_factor_per_cm3": {"300 K": 2e+20, "600 K": 5e+20, "900 K": 7e+20}, "seebeck_coefficient_at_that_power_factor_microvolt_per_K": {"300 K": -167, "600 K": -171, "900 K": -175}, "gap_of_these_bands_eV": 3.87}, "ground_state": {"method": "r²SCAN", "program": "dft", "energy_above_hull_meV_per_atom": 0, "magnetic_order": "none"}, "notes_on_the_results": {"notes": ["The bands are r²SCAN's, corrected by a fit to HSE06's own levels at 37 k-points. Near the edges the fit misses a point that is left out of it by about 2 meV, on average.", "The bands have a gap of 3.87 eV, against a gap of 2.68 eV in r²SCAN with spin–orbit coupling. HSE06 places f bands only roughly, so these results would be unreliable if the narrow f bands of La lay near a band edge, which this calculation doesn't tell.", "Within 0.3 eV of their bottom, the conduction bands have minima at a point near k = (0, 0, 0.56) (2 valleys) and at the zone-boundary point k = (0, 0, 1) (one valley, 0.22 eV higher). Here k is in the reciprocal axes of the conventional cell. Valleys with a barrier of under 15 meV between them count as one.", "The values without an axis are for grains of all orientations side by side. It can conduct under 5% as well along c as it does at best, so the coefficient there is of little use."]}, "run_times": {"this_property": ["r²SCAN+SOC single point with band energies, 3 runs (12 atoms, 75 k-points): from 7 s (bands at 6 k-points) to 35 s (bands at 84 k-points) on 16 vCPUs (AMD EPYC), summing to 54 s.", "Gaussian-process model of a hybrid's correction to the bands, 3 runs: 1 to 2 s each on 4 vCPUs (AMD EPYC), summing to 5 s.", "HSE06+SOC single point with band energies, 2 runs (12 atoms, 3×3×3 k-mesh, light settings): 60 s (bands at 13 k-points) and 87 s (bands at 18 k-points) on 16 vCPUs (AMD EPYC).", "BoltzTraP2, band interpolation and Boltzmann transport (12 atoms, 22 bands, 91 irreducible k-points): 10 s on 4 vCPUs (AMD EPYC).", "BoltzTraP2, band interpolation and search for valleys (12 atoms, 22 bands, 91 irreducible k-points): 3 s on 4 vCPUs (AMD EPYC).", "Together these used 55 vCPU-minutes."]}}